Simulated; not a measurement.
{"formula": "Na2PuAgSb2", "space_group": "Pmc2_1", "property": "Bader charges", "method": {"name": "r²SCAN+rVV10, with Bader's analysis of the density", "program": "our DFT code", "known_error": "In our tests on over 100 crystals, our DFT code's and VASP's mean charges of an element differed by 0.01 e in the median, and by about 0.3 e at most, in perchlorates, where our DFT code's match a calculation with all the electrons."}, "notes": ["A Bader charge is not an oxidation state: in a salt it's usually smaller, and in an alloy it also counts how the atoms share the space.", "Our own script averages the atoms' charges, and gives any maximum of the density on a bond between two like atoms of a non-metal or metalloid to those atoms.", "Electrons between the atoms, as in an electride, count as an atom's unless the density has a maximum there.", "The values leave out spin–orbit coupling.", "The remaining notes are on the crystal's structure and ground state.", "A partly filled 5f shell has several states in r²SCAN, and a calculation can end in one that is up to 0.1 eV per atom above the lowest, with another gap and another ranking of the magnetic orders. In our tests, r²SCAN's volumes for metals with moments on plutonium ran from 6% too small to 10% too large.", "The ground state's moments on plutonium are the spins alone, without the orbital moments that spin–orbit coupling brings. The real moments on plutonium, and their order, may be quite different, and in many such metals they vanish.", "DFT can miss strong correlation in the 5f bands of plutonium, so the real states at the Fermi level may be quite different.", "r²SCAN+rVV10 can give a metal moments that are too large, or that the real one lacks, and can choose the wrong order."], "structure": {"cell": {"a": 4.665, "b": 8.887, "c": 7.594}, "sites": [["Na", "2a", 0, 0.1588, 0], ["Na", "2b", 0.5, 0.0708, 0.3235], ["Pu", "2a", 0, 0.4593, 0.3615], ["Ag", "2b", 0.5, 0.3157, 0.7073], ["Sb", "2a", 0, 0.1726, 0.5954], ["Sb", "2b", 0.5, 0.3765, 0.0864]], "relaxed_in": "r²SCAN+rVV10", "starting_structure": "a calculated one from the Alexandria database"}, "values": {"mean_charges_e": {"Na": 0.8, "Pu": 1.35, "Ag": -0.34, "Sb": -1.31}, "mean_basin_volumes_Å3": {"Na": 10.6, "Pu": 24.2, "Ag": 24.0, "Sb": 44.0}}, "ground_state": {"method": "r²SCAN+rVV10", "program": "our DFT code", "energy_above_hull_meV_per_atom": 9, "magnetic_order": "antiferromagnetic"}, "notes_on_the_results": {"notes": ["The remaining notes are on the crystal's structure and ground state.", "Spin–orbit coupling takes the ground state's density of states at the Fermi level from 0.23 to 0.11 per eV per atom."]}, "run_times": {"this_property": ["Our DFT code, r²SCAN+rVV10 single point with Bader charges (24 atoms, 140 k-points, spin-polarised): 6.5 min on 16 vCPUs (Intel Xeon)."]}}